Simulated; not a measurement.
{"formula": "TlCuPdF5", "space_group": "Imma", "property": "Bader charges", "method": {"name": "r²SCAN+U (U = 3 eV on Cu), with Bader's analysis of the density", "program": "our DFT code", "known_error": "In our tests on over 100 crystals, our DFT code's and VASP's mean charges of an element differed by 0.01 e in the median, and by about 0.3 e at most, in perchlorates, where our DFT code's match a calculation with all the electrons."}, "notes": ["A Bader charge is not an oxidation state: in a salt it's usually smaller, and in an alloy it also counts how the atoms share the space.", "Our own script averages the atoms' charges, and gives any maximum of the density on a bond between two like atoms of a non-metal or metalloid to those atoms.", "The values leave out spin–orbit coupling.", "The remaining notes are on the crystal's structure and ground state.", "In our tests on five chlorides and bromides, the gap in r²SCAN with a U was up to 1.5 eV too narrow. We have tested no fluoride, whose gap may be several eV too narrow.", "r²SCAN+U can choose the wrong magnetic order, or give one to a crystal that really has none.", "Where Cu is beyond divalent, the gap and the moments can be false: r²SCAN with a U gave both to LaCuO₃, whose films are paramagnetic metals (Wang et al., arXiv:2504.07369, 2025)."], "values": {"mean_charges_e": {"Tl": 0.92, "Cu": 1.47, "Pd": 1.1, "F": -0.7}, "mean_basin_volumes_Å3": {"Tl": 30.1, "Cu": 8.7, "Pd": 16.8, "F": 13.6}}, "structure": {"cell": {"a": 6.309, "b": 7.235, "c": 10.85}, "sites": [["Tl", "4e", 0, 0.25, 0.5849], ["Cu", "4a", 0, 0, 0], ["Pd", "4c", 0.25, 0.25, 0.25], ["F", "4e", 0, 0.25, 0.9444], ["F", "16j", 0.2467, 0.0579, 0.1207]], "relaxed_in": "r²SCAN+U (U = 3 eV on Cu)", "starting_structure": "a calculated one, made by putting other elements into a structure from the Materials Project or the Crystallography Open Database and relaxing it with the learned potential PET-OMat"}, "ground_state": {"method": "r²SCAN+U", "program": "our DFT code", "energy_above_hull_meV_per_atom": 19, "magnetic_order": "antiferromagnetic"}, "run_times": {"this_property": ["Our DFT code, r²SCAN+U single point with Bader charges (16 atoms, 144 k-points, spin-polarised): 24 s on 16 vCPUs (AMD EPYC)."]}}